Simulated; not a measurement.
{"formula": "Sn6PTe3Se2", "space_group": "C2/m", "property": "relaxed structure and formation energy", "method": {"name": "r²SCAN+rVV10", "program": "our DFT code"}, "notes": ["A learned potential took the relaxation's first steps, and DFT finished it. No distortion of lower symmetry was looked for, except any that an order of spins or orbitals brings, so the crystal may be unstable against one.", "The values with spin–orbit coupling rest on a further run, with no atom moved. All the others leave it out. In our tests on six compounds, our DFT code and VASP differed by 0.01 eV per atom on average in the coupling's effect on the formation energy.", "The hull is built from a list of measured and predicted phases of these elements, in the same method. Most of those were relaxed by a learned potential and then loosely by DFT, which in a few left the potential's cell as it was.", "The states at the Fermi level are averaged over about 0.1 eV.", "A label such as Sn1 counts that element's sites, in the structure's order.", "Our list of phases has no other structure of this formula, so none was compared."], "values": {"formation_energy_eV_per_atom": -0.266, "energy_above_hull_meV_per_atom": 46, "cohesive_energy_eV_per_atom": 3.37, "band_gap_eV": 0.0, "states_at_fermi_level_per_eV_per_atom": 0.31, "unenhanced_sommerfeld_coefficient_mJ_per_K2_per_mol_of_atoms": 0.73, "density_g_per_cm3": 6.35, "volume_Å3_per_atom": 27.96, "magnetic_order": "none", "formation_energy_with_spin_orbit_eV_per_atom": -0.256, "band_gap_with_spin_orbit_eV": 0.0, "states_at_fermi_level_with_spin_orbit_per_eV_per_atom": 0.32, "dimensions_of_bonding": 3, "is_polar": false, "nearest_neighbours_Å": {"Sn–P": 2.83, "Sn–Se": 2.98, "Sn–Te": 3.08}, "neighbours": {"Sn1": "1 P at 2.86 Å, 2 Se at 3.03 Å and 3 Te (2 at 3.08 and 1 at 3.20 Å) [SnPSe₂Te₃ octahedron, angles 86 to 94°]", "Sn2": "1 P at 2.83 Å, 2 Se at 2.98 Å and 3 Te (2 at 3.10 and 1 at 3.23 Å) [SnPSe₂Te₃ octahedron, angles 85 to 95°]", "P": "6 Sn (4 at 2.83 and 2 at 2.86 Å)", "Te1": "6 Sn (4 at 3.10 and 2 at 3.20 Å)", "Te2": "6 Sn (2 at 3.08, 2 at 3.10 and 2 at 3.23 Å)", "Se": "6 Sn (4 at 2.98 and 2 at 3.03 Å)"}, "shortest_distances_of_other_pairs_Å": {"Sn–Sn": 3.94}, "lowest_mixture_of_other_formulas": [{"formula": "SnTe", "space_group": "Fm-3m", "share_of_atoms": 0.5, "formation_energy_eV_per_atom": -0.283, "structure_is_from": "the Materials Project"}, {"formula": "SnSe", "space_group": "Pnma", "share_of_atoms": 0.333, "formation_energy_eV_per_atom": -0.478, "structure_is_from": "the Materials Project"}, {"formula": "SnP", "space_group": "P-3", "share_of_atoms": 0.167, "formation_energy_eV_per_atom": -0.064, "structure_is_from": "our own calculations"}], "energy_above_that_mixture_meV_per_atom": 46}, "structure": {"cell": {"a": 7.424, "b": 12.871, "c": 7.442, "beta": 109.32}, "sites": [["Sn", "4i", 0.24, 0, 0.7681], ["Sn", "8j", 0.2335, 0.1582, 0.2242], ["P", "2a", 0, 0, 0], ["Te", "2d", 0, 0.5, 0.5], ["Te", "4h", 0, 0.1683, 0.5], ["Se", "4g", 0, 0.3319, 0]], "relaxed_in": "r²SCAN+rVV10", "before_relaxation": {"source": "a calculated one from the Alexandria database", "space_group": "C2/m", "cell": {"a": 7.535, "b": 13.069, "c": 7.478, "beta": 109.61}, "sites": [["Sn", "4i", 0.2397, 0, 0.7688], ["Sn", "8j", 0.2328, 0.1579, 0.2235], ["P", "2a", 0, 0, 0], ["Te", "2d", 0, 0.5, 0.5], ["Te", "4h", 0, 0.1683, 0.5], ["Se", "4g", 0, 0.3318, 0]]}}, "notes_on_the_results": {"notes": ["Through its 1 P, 3 Te and 2 Se, each Sn shares edges with 12 Sn, and corners with 6 Sn (Sn–P/Se/Te–Sn 175 to 180°).", "The formation energy is relative to grey Sn, black P (measured enthalpies usually start from red P or else from white P, which lies higher), trigonal Te and trigonal Se.", "No moments survive from a start with parallel spins."], "on_the_method": {"known_error": "On compounds with a large volume per atom in our tests, it missed measured formation enthalpies by 0.06 eV per atom and volumes by 1.7% on average. Its competing phases and elements may have used any of our builds. Put on one zero, their energies agreed within 0.13 meV per atom in nine of ten, but about one magnetic run in fifty ended in another state."}}, "run_times": {"relaxation_and_ground_state": ["The learned potential PET-MAD, first guess at the structure, which DFT may not use (12 atoms): 14 s on 4 vCPUs (AMD EPYC).", "Our DFT code, r²SCAN+rVV10 single point (12 atoms, 3×3×3 k-mesh, spin-polarised): 15 s on 4 vCPUs (AMD EPYC).", "Our DFT code, r²SCAN+rVV10 single point, 3 runs (12 atoms): from 8 s (96 k-points, light settings) to 16 s (288 k-points) on 16 vCPUs (AMD EPYC), summing to 37 s.", "Our DFT code, r²SCAN+rVV10 relaxation, 2 runs (12 atoms): 22 s (5×5×5 k-mesh, 6 steps) and 26 s (288 k-points, 7 steps) on 16 vCPUs (AMD EPYC).", "Our DFT code, r²SCAN+rVV10 single point with band energies (12 atoms, 135 k-points, bands at 211 k-points): 27 s on 16 vCPUs (AMD EPYC).", "Our DFT code, r²SCAN+rVV10 single point with density of states (12 atoms, 4×4×4 k-mesh, 8×8×8 k-mesh for the density of states): 13 s on 16 vCPUs (AMD EPYC).", "Our DFT code, r²SCAN+rVV10+SOC single point with density of states (12 atoms, 4×4×4 k-mesh, 8×8×8 k-mesh for the density of states): 44 s on 16 vCPUs (AMD EPYC).", "Together these used 47 vCPU-minutes."]}}